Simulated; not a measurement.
{"formula": "CuCdBr4", "space_group": "P2_1/c", "property": "band gap", "method": {"name": "HSE06, without phonons or spin–orbit coupling", "program": "dft", "known_error": "In our tests on 44 magnetic insulators of 3d metals, HSE06 missed the measured gap, mostly an edge of absorption, by 0.7 eV on average, and was usually too wide."}, "notes": ["Whether the gap is direct is judged in the zone of the magnetic cell, which is twice as large as the crystal's primitive cell and folds its bands.", "The remaining notes are on the crystal's structure and ground state.", "r²SCAN+rVV10 can choose the wrong magnetic order, or give one to a crystal that really has none."], "values": {"band_gap_eV": 2.09, "gap_type": "indirect", "least_direct_gap_eV": 2.13, "sizes_of_the_largest_moments_within_atomic_spheres_μB": {"Cu": 0.58}}, "structure": {"cell": {"a": 6.572, "b": 3.955, "c": 13.681, "beta": 116.58}, "sites": [["Cu", "2a", 0, 0, 0], ["Cd", "2d", 0.5, 0, 0.5], ["Br", "4e", 0.1887, -0.0012, 0.8791], ["Br", "4e", 0.2787, 0.5969, 0.1248]], "relaxed_in": "r²SCAN+rVV10", "starting_structure": "a calculated one from the Alexandria database"}, "ground_state": {"method": "r²SCAN+rVV10", "program": "dft", "energy_above_hull_meV_per_atom": 29, "band_gap_eV": 0.84, "magnetic_order": "antiferromagnetic"}, "run_times": {"this_property": ["HSE06 single point with band energies (24 atoms, 18 k-points, bands at 10 k-points, spin-polarised): 2.0 min on 32 vCPUs (Intel Xeon)."]}}